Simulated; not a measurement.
{"formula": "BiInO3", "space_group": "R3c", "property": "lattice thermal conductivity", "of": {"temperature_K": 300}, "method": {"name": "the phonons' Boltzmann equation with three-phonon, four-phonon and isotope scattering, and wave-like tunnelling between branches, on forces from r²SCAN", "program": "The DFT code, phono3py 4.13 and FourPhonon 1.3, with our own scripts for the force constants", "known_error": "In our test of r²SCAN near 300 K on 7 crystals with such strongly damped phonons, it was typically a factor of 1.4 from the measured value, and mostly too low."}, "notes": ["The crystal is taken as perfectly ordered, and any mixing of its elements on one kind of site, as in a solid solution, would usually lower the conductivity, and greatly if their masses differ widely.", "The conductivity is a mean over directions, for the perfect lattice as it is at 0 K, whether or not that survives to this temperature.", "The force constants were fitted to the forces in 142 randomly displaced supercells, with Born charges found by perturbation theory with r²SCAN.", "The strongest bonds set the cubic forces' share, which says little of a loosely held atom.", "The carriers' medians are weighted by the heat that each mode carries, and that of the free path needn't be the product of the other two. These medians follow whichever modes still carry the heat, so more scattering can raise them.", "Branches are counted from the lowest at each wavevector.", "The phonons' mesh has 729 wavevectors, and a listed mode's share of the heat is that of all its equivalent wavevectors together. The modes nearest Γ also stand for the longer waves that the mesh misses, so their shares, and those of the lowest frequencies, depend on the mesh.", "Tunnelling between branches is in the conductivity, and is left out of the shares of the heat and of the medians.", "The grains' walls are taken to scatter every phonon. The values by axis within one grain have the bulk crystal's tunnelling.", "Wavevectors q are in the reciprocal axes of the conventional cell.", "The vibrations are calculated without spin–orbit coupling, which can shift them with such heavy atoms.", "The remaining notes are on the crystal's structure and ground state.", "With spin–orbit coupling a gap in r²SCAN is usually too narrow, so it needn't be nearer the real one than the gap without."], "caution": "Some of these results are doubtful; see the notes after them.", "structure": {"cell": {"a": 5.862, "c": 14.612}, "sites": [["Bi", "6a", 0, 0, 0], ["In", "6a", 0, 0, 0.2165], ["O", "18b", 0.0931, 0.3679, 0.2753]], "relaxed_in": "r²SCAN", "starting_structure": "a calculated one from the Alexandria database"}, "values": {"conductivity_W_per_m_K": 4.1, "conductivity_by_axis_W_per_m_K": {"a": 4.0, "b": 4.0, "c": 4.2}, "isotopically_pure_conductivity_W_per_m_K": 4.1, "conductivity_in_100_nm_grains_W_per_m_K": 2.8, "conductivity_by_axis_within_one_100_nm_grain_W_per_m_K": {"a": 2.9, "b": 2.9, "c": 2.7}, "frequency_below_which_heat_is_carried_in_100_nm_grains_cm-1": {"50%": 53, "90%": 178}, "percent_of_heat_by_the_lowest_three_branches_in_100_nm_grains": 67, "lattice_thermal_diffusivity_mm2_per_s": 1.7, "isochoric_heat_capacity_MJ_per_m3_K": 2.39, "heat_carriers": {"median_free_path_nm": 40, "median_speed_km_per_s": 2.1, "median_lifetime_ps": 18, "percent_of_heat_capacity_that_carries_half_the_heat": 0.76}, "frequency_below_which_heat_is_carried_cm-1": {"50%": 44, "90%": 156}, "percent_of_heat_by_frequency_cm-1": {"0 to 20": 8, "20 to 40": 39, "40 to 60": 24, "60 to 80": 9, "80 to 100": 5, "100 to 120": 0, "120 to 140": 2, "140 to 160": 3, "160 to 180": 3, "180 to 200": 2, "over 200": 5}, "percent_of_heat_by_branch": {"1": 21, "2": 32, "3": 25, "4": 1, "5": 2, "6": 4, "7 to 30": 15}, "modes_that_carry_the_most_heat": [{"branch": 3, "at": "q = (1/9, 0, 0)", "equivalent_wavevectors": 6, "frequency_cm-1": 33, "speed_km_per_s": 4.5, "lifetime_ps": 25, "percent_of_heat": 5.7}, {"branch": 3, "at": "q = (0, 0, 1/3)", "equivalent_wavevectors": 2, "frequency_cm-1": 30, "speed_km_per_s": 3.7, "lifetime_ps": 82, "percent_of_heat": 4.8}, {"branch": 2, "at": "q = (1/9, 0, 1/3)", "equivalent_wavevectors": 6, "frequency_cm-1": 25, "speed_km_per_s": 2.3, "lifetime_ps": 88, "percent_of_heat": 4.8}, {"branch": 2, "at": "q = (0, 1/9, 1/3)", "equivalent_wavevectors": 6, "frequency_cm-1": 25, "speed_km_per_s": 2.3, "lifetime_ps": 86, "percent_of_heat": 4.5}, {"branch": 2, "at": "q = (1/9, 0, 0)", "equivalent_wavevectors": 6, "frequency_cm-1": 17, "speed_km_per_s": 2.2, "lifetime_ps": 71, "percent_of_heat": 3.7}, {"branch": 1, "at": "q = (0, 1/9, 1/3)", "equivalent_wavevectors": 6, "frequency_cm-1": 24, "speed_km_per_s": 2.2, "lifetime_ps": 70, "percent_of_heat": 3.6}, {"branch": 3, "at": "q = (0, 1/9, 1/3)", "equivalent_wavevectors": 6, "frequency_cm-1": 45, "speed_km_per_s": 4.0, "lifetime_ps": 18, "percent_of_heat": 3.0}, {"branch": 3, "at": "q = (1/9, 0, 1/3)", "equivalent_wavevectors": 6, "frequency_cm-1": 45, "speed_km_per_s": 4.0, "lifetime_ps": 18, "percent_of_heat": 2.9}], "heat_capacity_weighted_anharmonic_linewidth_percent_of_frequency": 4.4, "cubic_forces_at_classical_thermal_displacements_percent_of_harmonic": 16, "four_phonon_percent_of_heat_carrying_phonons_scattering": 11, "tunnelling_percent_of_conductivity": 11}, "ground_state": {"method": "r²SCAN", "program": "dft", "energy_above_hull_meV_per_atom": 31, "magnetic_order": "none"}, "notes_on_the_results": {"notes": ["The conductivity would be 11% higher without four-phonon scattering, and unchanged in the relaxation-time approximation.", "Our own correction for the longest sound waves, which phono3py's mesh samples poorly, gives 14% of the conductivity.", "Tunnelling isn't calculated again for the mean values without four-phonon scattering, with one isotope of each element and in grains, but is held at 0.45 W/(m K).", "By the fitted force constants, the lowest optical mode at Γ is 81 cm⁻¹, moving the atoms mostly perpendicular to c, with 84% of its kinetic energy on Bi and 10% on In; and the lowest mode of the waves that double the cell, at q = (1/2, 0, 1/2), is 51 cm⁻¹, with 66% of its kinetic energy on Bi, 20% on In and 14% on O.", "At 300 K its phonons are strongly damped. Heat then also shifts their frequencies, which is left out, and can change the value by a third or more.", "A separate calculation of its harmonic spectrum, by frozen waves, found no imaginary mode at its own wavevectors.", "The remaining notes are on the crystal's structure and ground state.", "Without spin–orbit coupling, a wide gap in r²SCAN of an oxide of Bi is typically within about 10% of the measured edge of absorption."]}, "run_times": {"this_property": ["Drawing of randomly displaced supercells: 2 s on 4 vCPUs (Intel Xeon).", "r²SCAN single point, 132 runs: from 9 s (30 atoms, 6 k-points) to 33 s (50 atoms, 6 k-points) on 4 vCPUs (AMD EPYC), summing to 42 min.", "r²SCAN single point, 14 runs (50 atoms): from 8 s to 15 s (both of those: 2×2×2 k-mesh) on 16 vCPUs (AMD EPYC), summing to 2.7 min.", "r²SCAN DFPT permittivity and Born charges with their ground state (10 atoms, 4×4×4 k-mesh, further k-points of its own for the field's response): 32 s on 4 vCPUs (AMD EPYC).", "phono3py and FourPhonon, phonon Boltzmann transport with three-phonon scattering and randomly sampled four-phonon processes, after a fit of force constants to given forces (10 atoms, 729 three-phonon q-points): 3.0 min on 16 vCPUs (AMD EPYC).", "Together these used 4.3 vCPU-hours."]}}